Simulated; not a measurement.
{"formula": "Y2Pt4Ga3Al", "space_group": "P-4m2", "property": "plasma frequency and Fermi velocity", "method": {"name": "r²SCAN", "program": "The DFT code and BoltzTraP2 26.3.1", "known_error": "In our tests on 28 metals, its plasma frequencies missed the measured ones by 13% in the median and were mostly too high, most of all in the magnets Fe and FeSn, at 1.7 and 2.6 times the measured."}, "notes": ["BoltzTraP2 interpolated the bands from 276 irreducible k-points. The sums over the Fermi surface are at 300 K, without spin–orbit coupling. The plasma frequency is Drude's, unscreened. All electrons are taken to have one mean free path λ, which isn't calculated. Correlations that make electrons heavier are left out."], "values": {"plasma_frequency_eV": 4.19, "rms_fermi_velocity_1e5_m_per_s": 4.51, "resistivity_times_mean_free_path_1e-16_ohm_m2": 14.6, "lowest_plasma_frequency_eV": 2.59, "highest_plasma_frequency_eV": 4.8, "resistivity_times_mean_free_path_along_best_axis_1e-16_ohm_m2": 11.3, "resistivity_times_mean_free_path_along_worst_axis_1e-16_ohm_m2": 34.8}, "structure": {"cell": {"a": 4.105, "c": 10.81}, "sites": [["Y", "2g", 0, 0.5, 0.2516], ["Pt", "1a", 0, 0, 0], ["Pt", "1b", 0.5, 0.5, 0], ["Pt", "2g", 0, 0.5, 0.6379], ["Ga", "1c", 0.5, 0.5, 0.5], ["Ga", "2g", 0, 0.5, 0.865], ["Al", "1d", 0, 0, 0.5]], "relaxed_in": "r²SCAN", "starting_structure": "a calculated one from the Alexandria database"}, "ground_state": {"method": "r²SCAN", "program": "dft", "energy_above_hull_meV_per_atom": 28, "magnetic_order": "none"}, "notes_on_the_results": {"notes": ["The plasma frequency is 4.80 eV in the ab plane and 2.59 along c, with a root mean square of 4.19. On their own k-mesh, these sums have 0.60 states per eV and atom at the Fermi level.", "The resistivity times λ is 11.3 × 10⁻¹⁶ Ω m² in the ab plane and 34.8 along c, with a harmonic mean of 14.6."]}, "run_times": {"this_property": ["r²SCAN single point with band energies (10 atoms, 256 k-points, bands at 50 k-points): 25 s on 4 vCPUs (AMD EPYC).", "r²SCAN single point with band energies, 4 runs (10 atoms, 256 k-points): from 13 s (bands at 126 k-points) to 24 s (bands at 320 k-points) on 16 vCPUs (AMD EPYC), summing to 77 s.", "BoltzTraP2, band interpolation and Boltzmann transport, 3 runs (10 atoms, 9 bands): from 4 s (50 irreducible k-points) to 6 s (276 irreducible k-points) on 4 vCPUs (Intel Xeon), summing to 15 s.", "Together these used 23 vCPU-minutes."]}}